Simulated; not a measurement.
{"guest": "Cl", "face": "Al₃Sc(111)", "about": "Cl in place of Sc, from the face inwards. That bears on whether it gathers at the face of a growing film of Al3Sc, or is buried in it. The face was cut from the crystal with a = 4.09 Å, with Al and Sc outermost.", "method": "Plane-wave PAW DFT in VASP 6.6.1, with its usual datasets at 450 eV. rev-vdW-DF2 made the structures, from the proposals of the learned potential PET-MAD. RPBE, BEEF-vdW and r²SCAN+rVV10 are single points on those, with all lengths scaled to each one's own lattice. The face is an ideal one, in a small cell with no other defect, and energies are electronic unless they say otherwise. The slab is Al54Sc18, 12.0 Å thick with its lowest 24 atoms held, in a cell of 0.87 nm² by 25.3 Å. Its k-mesh is 2×2 shifted for structures and 4×4 shifted for energies, which are extrapolated from a Gaussian smearing of 0.2 eV, and have a dipole correction. The slab's runs have no spin, and each state was tested for a magnet from one start in rev-vdW-DF2. Against rev-vdW-DF2's, lengths are +1.1% in RPBE, +0.1% in BEEF-vdW, -0.3% in r²SCAN+rVV10. The guest is counted from HCl less ½ H2, in the gas, and the atom that it replaces from solid Sc, which needn't be in equilibrium with this compound.", "search": "One Sc atom was replaced in each of 3 of its planes. At each site, PET-MAD relaxed 32 starts up to 1.5 Å off the site, and DFT the lowest one or two that stayed within 2.4 Å of it and left the other atoms on theirs. Any structure in which whole planes of the film had slid was set aside, even if lower, since these values are for the unfaulted film. The guest may be lower between the atoms, on top of the face, or where a neighbour has filled the site, none of which is sought here, and nor is any barrier.", "known_errors": ["Our check against measurements, mostly quoted ones, had only lone atoms in pure metals, with no halogen and only two on a lattice site. It added the interstitials' zero-point energies. For the deepest H's energy against the enthalpy of solution in the bulk, in 14 cases (H), rev-vdW-DF2 was off by a mean 0.11 eV (24% of their mean size), and by 21% in the changes between them, which met our mark. The first figure is 42% in RPBE, 52% in BEEF-vdW and 23% in r²SCAN+rVV10. For the face's state against the deepest, beside the enthalpy of segregation, in 15 cases (C, S, Si and H), rev-vdW-DF2 was off by a mean 0.29 eV (23% of their mean size), and by 56% in the changes between them, which missed our mark. The first figure is 25% in RPBE, 25% in BEEF-vdW and 30% in r²SCAN+rVV10. Those on a lattice site were off by 0.70 eV (50%) and 0.75 eV (79%), against measurements that we had marked beforehand as weak.", "In random samples, the differences between a case's states and tops moved by a mean 0.01 eV (1% of their mean size) and at most 0.10 eV, in 174 cases, with two more k-points each way in rev-vdW-DF2. Lone atoms' formation energies then moved by a mean 0.01 eV (1% of their mean size) and at most 0.14 eV, in 171 cases. The Bader charges' grid wasn't tested.", "Our DFT code, a second code with its own datasets, differed on the energies between states and tops by a mean 0.02 eV (1% of their mean size) and at most 0.14 eV, in 122 cases, and in r²SCAN+rVV10 by a mean 0.02 eV (1% of their mean size) and at most 0.15 eV, in 122 cases. It didn't repeat the formation energies.", "On lattice sites, a larger slab moved those differences in rev-vdW-DF2 by a mean 0.11 eV (13% of their mean size) and at most 0.53 eV, in 18 cases, and the formation energies by a mean 0.09 eV (5% of their mean size) and at most 0.59 eV, in 20 cases.", "Between the atoms, a larger slab moved those differences in rev-vdW-DF2 by a mean 0.08 eV (4% of their mean size) and at most 0.37 eV, in 9 cases, and the formation energies by a mean 0.05 eV (4% of their mean size) and at most 0.20 eV, in 9 cases.", "With three times the starts, on the same potential, 1 of 119 states and 1 of 15 tops were new or over 0.05 eV lower."], "sites": [{"site_under_the_outermost_atoms_Å": 0.2, "the_guest_lies": "beside or over the vacancy, rather than in it", "formation_energy_eV": {"rev-vdW-DF2": 0.7, "RPBE": 1.08, "BEEF-vdW": 0.82, "r²SCAN+rVV10": 0.85, "range": "0.38 eV, 44% of their mean size", "signs": "agree"}, "energy_over_that_at_4.9_Å_eV": {"rev-vdW-DF2": -3.3, "RPBE": -3.46, "BEEF-vdW": -3.62, "r²SCAN+rVV10": -3.81, "range": "0.51 eV, 14% of their mean size", "signs": "agree"}, "in_rev-vdW-DF2": {"move_off_the_site_Å": 2.35, "height_over_the_clean_face's_outermost_atoms_Å": 1.46, "nearest_neighbours_Å": {"Al": [2.38, 2.38]}, "bader_charge_e": -0.9, "largest_move_of_a_film_atom_Å": 0.21, "it_and_its_neighbours_Å": "Cl 0.00 0.00 1.46; Al 1.78 0.02 -0.12; Al -0.87 1.55 -0.13"}}, {"site_under_the_outermost_atoms_Å": 2.6, "the_guest_lies": "beside or over the vacancy, rather than in it", "formation_energy_eV": {"rev-vdW-DF2": 2.79, "RPBE": 3.43, "BEEF-vdW": 3.22, "r²SCAN+rVV10": 3.43, "range": "0.64 eV, 20% of their mean size", "signs": "agree"}, "energy_over_that_at_4.9_Å_eV": {"rev-vdW-DF2": -1.21, "RPBE": -1.11, "BEEF-vdW": -1.22, "r²SCAN+rVV10": -1.23, "range": "0.12 eV, 10% of their mean size", "signs": "agree"}, "in_rev-vdW-DF2": {"move_off_the_site_Å": 1.24, "height_over_the_clean_face's_outermost_atoms_Å": -1.58, "nearest_neighbours_Å": {"Al": [2.52, 2.56, 2.69, 2.7, 3.01, 3.02], "Sc": [2.82]}, "bader_charge_e": -1.06, "largest_move_of_a_film_atom_Å": 0.62, "it_and_its_neighbours_Å": "Cl 0.00 0.00 -1.58; Al -2.08 0.91 -2.70; Al -1.22 -0.65 0.57; Al 0.55 2.41 -2.66; Al 1.49 0.92 0.47; Sc -1.11 2.24 -0.29; Al 1.39 -2.09 0.07; Al -2.00 -2.04 -2.57"}}, {"site_under_the_outermost_atoms_Å": 4.9, "the_guest_lies": "beside or over the vacancy, rather than in it", "formation_energy_eV": {"rev-vdW-DF2": 4.0, "RPBE": 4.54, "BEEF-vdW": 4.44, "r²SCAN+rVV10": 4.66, "range": "0.66 eV, 15% of their mean size", "signs": "agree"}, "in_rev-vdW-DF2": {"move_off_the_site_Å": 1.06, "height_over_the_clean_face's_outermost_atoms_Å": -4.13, "nearest_neighbours_Å": {"Al": [2.39, 2.43, 2.55, 2.59], "Sc": [2.91]}, "bader_charge_e": -1.2, "largest_move_of_a_film_atom_Å": 0.35, "it_and_its_neighbours_Å": "Cl 0.00 0.00 -4.13; Al 1.43 0.67 -2.33; Al -1.39 -0.92 -2.36; Al 0.36 2.34 -5.09; Al -2.28 0.80 -5.06; Sc -1.29 2.13 -2.63"}}], "run_times": ["rev-vdW-DF2 single points on a crystal at several volumes in VASP, 2 runs (2 to 4 atoms): 396 to 442 s each on 16 vCPUs (AMD EPYC).", "RPBE single points on a crystal at several volumes in VASP, 2 runs (2 to 4 atoms): 30 to 56 s each on 16 vCPUs (AMD EPYC).", "BEEF-vdW single points on a crystal at several volumes in VASP, 2 runs (2 to 4 atoms): 408 to 589 s each on 16 vCPUs (AMD EPYC).", "r²SCAN+rVV10 single points on a crystal at several volumes in VASP, 2 runs (2 to 4 atoms): 170 to 231 s each on 16 vCPUs (AMD EPYC).", "a search with the learned potential PET-MAD, 4 runs (72 atoms): 63 to 89 s each on 16 vCPUs (AMD EPYC, Intel Xeon).", "rev-vdW-DF2 relaxation of a slab in VASP, with the learned potential PET-MAD choosing the steps, 8 runs (72 atoms): 397 to 1,555 s each on 16 vCPUs (AMD EPYC).", "rev-vdW-DF2 single point on a slab in VASP, with Bader's charges by critic2, 6 runs (72 atoms): 508 to 605 s each on 16 vCPUs (AMD EPYC, Intel Xeon).", "RPBE, BEEF-vdW and r²SCAN+rVV10 single points on a slab in VASP, 4 runs (72 atoms): 2,013 to 4,812 s each on 16 vCPUs (AMD EPYC, Intel Xeon).", "rev-vdW-DF2 test for spin in VASP, 4 runs (72 atoms): 632 to 820 s each on 16 vCPUs (AMD EPYC, Intel Xeon).", "rev-vdW-DF2 relaxation of a molecule, and its single points in four functionals, in VASP, 2 runs (2 atoms): 132 to 182 s each on 16 vCPUs (AMD EPYC)."]}